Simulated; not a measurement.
{"formula": "V2CrGa2", "space_group": "C2/m", "property": "electric field gradients and quadrupole couplings", "method": {"name": "r²SCAN", "program": "dft", "known_error": "In our tests on 74 crystals, none a known magnet or with a U, 83 quadrupole couplings lay typically 10% from the measured ones, but small ones can be far off, and in four salts with nearly degenerate d orbitals Fe's Mössbauer splittings were mostly 1.6 to 3 times too large."}, "notes": ["The gradients are for atoms at rest. Vzz is the tensor's principal value of largest size. A coupling is the size of eQVzz/h, for the isotope's tabulated quadrupole moment Q (Stone, IAEA, INDC(NDS)-0833, 2021). A site's number counts its element's sites in the structure's order.", "The gradients are those of the magnetic state, whose order, uneven filling of the orbitals or slight distortion can give a site a gradient or an asymmetry that the structure's symmetry forbids. Where it makes a site's atoms differ, the largest is given. An NQR line leaves out the hyperfine field of that order, which would split it.", "The remaining notes are on the crystal's structure and ground state.", "r²SCAN puts the magnetic metals Cr, Fe and Co too low in energy beside many of their compounds, so one that has been made can seem unstable, most of all where that element is among its competing phases.", "r²SCAN can give a metal moments that are too large, or that the real one lacks, and can choose the wrong order.", "r²SCAN's large moments on V made several metals' volumes over 5% too large in our tests."], "caution": "Some of these results are doubtful; see the notes after them.", "structure": {"cell": {"a": 12.679, "b": 4.212, "c": 5.293, "beta": 93.4}, "sites": [["V", "4i", 0.0972, 0, 0.4719], ["V", "4i", 0.106, 0, 0.974], ["Cr", "4i", 0.2966, 0, 0.8339], ["Ga", "4i", 0.2982, 0, 0.3179], ["Ga", "4i", 0.4967, 0, 0.7531]], "relaxed_in": "r²SCAN", "starting_structure": "a calculated one from the Alexandria database"}, "values": {"sites": {"V1": {"Vzz_1e21_V_per_m2": 1.87, "asymmetry": 0.82, "isotope": "51V", "quadrupole_coupling_size_MHz": 2.35, "highest_NQR_line_MHz": 0.468}, "V2": {"Vzz_1e21_V_per_m2": -0.62, "asymmetry": 0.3, "isotope": "51V", "quadrupole_coupling_size_MHz": 0.775, "highest_NQR_line_MHz": 0.165}, "Cr": {"Vzz_1e21_V_per_m2": 2.2, "asymmetry": 0.67, "isotope": "53Cr", "quadrupole_coupling_size_MHz": 7.98, "highest_NQR_line_MHz": 4.28}, "Ga1": {"Vzz_1e21_V_per_m2": 4.58, "asymmetry": 0.47, "Vzz_axis": "towards a neighbouring V", "isotope": "69Ga", "quadrupole_coupling_size_MHz": 18.9, "highest_NQR_line_MHz": 9.82}, "Ga2": {"Vzz_1e21_V_per_m2": -7.19, "asymmetry": 0.76, "Vzz_axis": "along b", "isotope": "69Ga", "quadrupole_coupling_size_MHz": 29.7, "highest_NQR_line_MHz": 16.2}}}, "ground_state": {"method": "r²SCAN", "program": "dft", "energy_above_hull_meV_per_atom": 56, "magnetic_order": "antiferromagnetic"}, "notes_on_the_results": {"notes": ["By Löwdin's projections, Ga1's p orbital along the axis of Vzz holds 0.79 electrons, and the two across it 0.91 each on average; Ga2's p orbital along the axis of Vzz holds 1.01 electrons, and the two across it 0.78 each on average. These counts move charge from anions to cations, so they compare only between sites with like neighbours, and to about 0.03 electron. In our tests such counts followed large changes of a gradient, but not always those of about 10%.", "At V1, V2 and Cr, a coarser mesh of k-points may change the gradient by up to a quarter, or by 0.04 × 10²¹ V/m² where it is small.", "Where the asymmetry is near 1, Vzz's sign and axis say little."]}, "run_times": {"this_property": ["r²SCAN single point with electric field gradients, 2 runs (20 atoms, spin-polarised): 89 s (324 k-points) and 2.6 min (720 k-points) on 16 vCPUs.", "r²SCAN single point (20 atoms, 324 k-points, spin-polarised): 70 s on 16 vCPUs (AMD EPYC).", "Together these used 85 vCPU-minutes."]}}